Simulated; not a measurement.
{"formula": "LiBiBr4", "space_group": "C2/m", "property": "band gap", "method": {"name": "HSE06, without phonons or spin–orbit coupling, but for the values that name the coupling", "program": "dft", "known_error": "In our tests on 56 compounds of Tl, Pb or Bi, HSE06 without spin–orbit coupling missed the measured gap by 0.5 eV on average, and was usually too wide."}, "notes": ["The change that spin–orbit coupling makes to the gap is from HSE06 made self-consistent with it.", "In our tests on 16 gaps under 4 eV, HSE06 with the coupling was 0.2 eV narrower than measured on average, and it can be 1 eV narrower in an ionic crystal.", "Coordinates of k are in the reciprocal axes of the conventional cell."], "values": {"band_gap_eV": 3.02, "gap_type": "indirect", "valence_top_at": "zone-boundary point k = (0, 0, 0.5)", "conduction_bottom_at": "zone-boundary point k = (1, 0, 0)", "least_direct_gap_eV": 3.17, "least_direct_gap_at": "zone-boundary point k = (0, 0, 0.5)", "band_gap_with_spin_orbit_eV": 2.28, "least_direct_gap_with_spin_orbit_eV": 2.43}, "structure": {"cell": {"a": 14.444, "b": 4.063, "c": 6.964, "beta": 118.73}, "sites": [["Li", "2a", 0, 0, 0], ["Bi", "2d", 0, 0.5, 0.5], ["Br", "4i", 0.1321, 0, 0.8047], ["Br", "4i", 0.3809, 0, 0.7241]], "relaxed_in": "r²SCAN+rVV10", "starting_structure": "a calculated one from the Alexandria database"}, "ground_state": {"method": "r²SCAN+rVV10", "program": "dft", "energy_above_hull_meV_per_atom": 17, "band_gap_eV": 2.59, "band_gap_with_spin_orbit_eV": 1.89, "magnetic_order": "none"}, "run_times": {"this_property": ["HSE06 single point with band energies, 2 runs (6 atoms): 5 s (36 k-points, bands at 1 k-point) and 12 s (48 k-points, bands at 5 k-points) on 16 vCPUs (Intel Xeon).", "HSE06+SOC single point with band energies (6 atoms, 36 k-points, bands at 1 k-point): 29 s on 16 vCPUs (Intel Xeon).", "Together these used 12 vCPU-minutes."]}}